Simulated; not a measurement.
{"formula": "Ba3Pd4Ag2", "space_group": "C2/m", "property": "orbital make-up of the electronic states", "method": {"name": "r²SCAN, with Löwdin's projections of the states", "program": "our DFT code", "known_error": "In our tests on 61 crystals, our DFT code and VASP agreed within 0.05 eV on a centre and 1 point on a share nine times in ten, but another choice of orbitals often changes a share by 10 to 60% of itself, and typically moves a centre by 0.1 eV, or by 0.3 for an early metal's d and 0.7 for a metal's p."}, "notes": ["Our DFT code projects the states on free atoms' orbitals, made orthogonal by Löwdin's method, and our own script averages over energy, so counts and shares are approximate.", "A shell's centre is the mean energy of the middle 80% of its filled states, over all its element's atoms, and its marks are the means around their 10% and 90% points. Its count includes its share of the bonds, so a formally empty shell has one too.", "Energies are from the Fermi level, and states are counted down to −12 eV, or −17 for Ba 5p. A shell may have gaps between its marks, so its centre is a mean and needn't be a level. Weight in a distant band can pull a mark far out, and the centre too.", "Densities of states are of both spins, and are converged to about 5%, except beside narrow peaks and in dips. Those at the Fermi level are averaged over about 0.1 eV, so beside a steep edge they take in its tail.", "The empty d shell of Ba is projected on for the shares, and not for the counts.", "The d shell of Ba is wide enough to take in part of the neighbours' states, so its weight at the Fermi level can be too high.", "These states are calculated without spin–orbit coupling, which would split Ba 5p."], "caution": "Some of these results are doubtful; see the notes after them.", "structure": {"cell": {"a": 11.068, "b": 4.727, "c": 9.028, "beta": 99.43}, "sites": [["Ba", "2a", 0, 0, 0], ["Ba", "4i", 0.3764, 0, 0.6215], ["Pd", "4i", 0.0848, 0, 0.6345], ["Pd", "4i", 0.251, 0, 0.9137], ["Ag", "4i", 0.3214, 0, 0.2225]], "relaxed_in": "r²SCAN", "starting_structure": "a calculated one from the Alexandria database"}, "values": {"filled_shells": {"Ba 5p": {"electrons_per_atom": 6.0, "centre_eV": -14.04, "lower_mark_eV": -14.3, "upper_mark_eV": -13.7}, "Pd 4d": {"electrons_per_atom": 9.6, "centre_eV": -2.61, "lower_mark_eV": -4.0, "upper_mark_eV": -1.6}, "Ag 4d": {"electrons_per_atom": 9.9, "centre_eV": -4.88, "lower_mark_eV": -5.4, "upper_mark_eV": -3.3}}, "states_at_the_fermi_level_per_eV_per_atom": 0.44, "mean_states_per_eV_per_atom_in_ranges_from_the_fermi_level": {"−1.5 to 0 eV": 0.41, "−0.3 to 0 eV": 0.35, "0 to 0.3 eV": 0.48, "0 to 1.5 eV": 0.61}, "shares_at_the_fermi_level_percent": {"Ba 5d": 39, "Pd 4d": 19, "Ag 4d": 2, "the rest": 40}, "states_at_the_fermi_level_per_eV_per_atom_of_its_element": {"Ba 5d": 0.51, "Pd 4d": 0.19, "Ag 4d": 0.049}}, "ground_state": {"method": "r²SCAN", "program": "our DFT code", "energy_above_hull_meV_per_atom": 52, "magnetic_order": "none"}, "notes_on_the_results": {"notes": ["Within 1.5 eV of the Fermi level the density of states, per eV and atom and averaged over about 0.1 eV, is highest (1.02) at the lower end of that range. Within 1.5 eV of the Fermi level it is lowest (0.23) at −0.85 eV.", "The rest of the states lies in shells that aren't named, such as most elements' outer s, or in no orbital, as between the atoms. At the Fermi level it is so large that the named shells are a poor description. Most metals' empty p shells aren't projected on, so their neighbours' counts and shares take in part of that weight."]}, "run_times": {"this_property": ["Our DFT code, r²SCAN single point with density of states, 2 runs (9 atoms, 256 k-points, 1,800-point k-mesh for the density of states): 68 to 94 s each on 16 vCPUs (Intel Xeon).", "Of these, the runs added for the analysis of the shells (methods run: r²SCAN) used 18 vCPU-minutes.", "Of these, the runs added for the analysis of the Fermi level (methods run: r²SCAN) used 25 vCPU-minutes.", "A calculation may also rest on runs that weren't added for it."]}}